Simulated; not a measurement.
{"formula": "Ag4BeF6", "space_group": "Cc", "property": "spin–orbit splittings at the band edges", "method": {"name": "r²SCAN with spin–orbit coupling", "program": "dft", "known_error": "In our tests on 11 semiconductors with no atom heavier than tellurium, r²SCAN's split-off energies were typically 5% under the measured ones (in Carrier and Wei, arXiv:cond-mat/0403409), while its gaps are usually too narrow, and its spin splittings have had only one test against measurement (Sakano et al., arXiv:1205.3005)."}, "notes": ["The bands, and so the gap, were made self-consistent with spin–orbit coupling, with no atom moved.", "Coordinates of k are in the reciprocal axes of the conventional cell.", "The remaining notes are on the crystal's structure and ground state.", "r²SCAN puts Cu's and Ag's filled d levels too high, so such a compound's gap is typically 1 to 2 eV too narrow, and can close."], "caution": "Some of these results are doubtful; see the notes after them.", "structure": {"cell": {"a": 8.758, "b": 6.757, "c": 10.6, "beta": 107.5}, "sites": [["Ag", "4a", 0, 0.1125, 0], ["Ag", "4a", 0.074, 0.3053, 0.2645], ["Ag", "4a", 0.26, 0.3374, 0.6277], ["Ag", "4a", 0.3098, 0.1296, 0.8812], ["Be", "4a", 0.423, 0.2286, 0.1863], ["F", "4a", 0.0389, 0.0931, 0.6966], ["F", "4a", 0.1723, 0.1409, 0.455], ["F", "4a", 0.2513, 0.2905, 0.1056], ["F", "4a", 0.2898, 0.4565, 0.8376], ["F", "4a", 0.432, 0.1525, 0.3256], ["F", "4a", 0.4775, 0.056, 0.111]], "relaxed_in": "r²SCAN", "starting_structure": "a calculated one from the Alexandria database"}, "values": {"r²SCAN_gap_without_the_coupling_eV": 1.07, "r²SCAN_gap_with_the_coupling_eV": 1.02, "valence_top_at": "near k = (0, 0.11, 0)", "conduction_bottom_at": "Γ", "valence_spin_splitting_meV": 23, "valence_spin_splitting_coefficient_α_eV_Å": 0.12, "conduction_spin_splitting_meV": 0, "conduction_spin_splitting_coefficient_α_eV_Å": "under 0.05"}, "ground_state": {"method": "r²SCAN", "program": "dft", "energy_above_hull_meV_per_atom": 16, "magnetic_order": "none"}, "notes_on_the_results": {"notes": ["r²SCAN's gap with the coupling, 1.02 eV, is well under HSE06's with spin–orbit coupling, 2.29, which can make the spin splittings many times too large.", "Without the coupling, neither edge is a threefold level that lies clear of the other bands, so no split-off energy is given.", "Spins at the valence edge: the band's two branches lie 23 meV apart. The edge lies 0.103 Å⁻¹ from Γ, where time reversal makes them meet, and 5.6 meV higher than the band there. Near Γ they part by 2αk, with a linear coefficient α of 0.12 eV Å along [0 1 0] and next to nothing across it. The spins keep mostly to one axis, roughly along [3 0 1]. Their component along it makes up 97% of their squared length, with each direction of k weighted by its splitting squared. Rashba's pattern makes up 48% of the spins' squared length, with the same weights.", "Spins at the conduction edge: the band's two branches lie within 1 meV of each other. Near Γ they have no splitting that is linear in k, or one with a coefficient under 0.05 eV Å. The fit gives about 0.016, which is too small to be resolved here."]}, "run_times": {"this_property": ["r²SCAN+SOC single point with band energies (22 atoms, 36 k-points, with a search for the band edges over many further k-points): 2.0 min on 16 vCPUs (Intel Xeon)."]}}